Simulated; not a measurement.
{"formula": "Na4AuTl", "space_group": "Fmmm", "property": "Mössbauer parameters", "of": {"nucleus": "197Au"}, "method": {"name": "r²SCAN", "program": "dft", "known_error": "Those of linear gold(I) were 11 to 38% too small, and those of square-planar gold(III) up to 1.9 mm/s off, most of all where the measured one is near zero."}, "notes": ["Spin–orbit coupling is left out, which can move the gradients at and beside Au and Tl. In our tests it moved some heavy elements' by next to nothing, and Bi's in Bi₂Se₃ by over half.", "The line was fitted to shifts from −1.47 to +2.45 mm/s, so one outside that range may be further off."], "structure": {"cell": {"a": 5.485, "b": 9.877, "c": 23.288}, "sites": [["Na", "8h", 0, 0.164, 0], ["Na", "8i", 0, 0, 0.2949], ["Na", "16m", 0, 0.1676, 0.138], ["Au", "8f", 0.25, 0.25, 0.25], ["Tl", "8i", 0, 0, 0.4343]], "relaxed_in": "r²SCAN", "starting_structure": "a calculated one from the Materials Project"}, "values": {"sites": {"Au": {"isomer_shift_mm_per_s": null, "quadrupole_splitting_mm_per_s": -3.85, "Vzz_1e21_V_per_m2": -36.3, "asymmetry": 0.03, "Vzz_axis": "along a (towards a neighbouring Au)"}}}, "ground_state": {"method": "r²SCAN", "program": "dft", "energy_above_hull_meV_per_atom": 1, "magnetic_order": "none"}, "notes_on_the_results": {"notes": ["The parameters are for atoms at rest. Velocities are for the γ ray of 77.3 keV. The splitting has the sign of eQVzz, for the ground level's tabulated quadrupole moment Q of +547 mb (Stone, IAEA, INDC(NDS)-0833, 2021).", "At Au the isomer shift comes out as +5.36 mm/s.", "By Löwdin's projections in the DFT code, Au's d orbitals hold 9.85 electrons, and dxy + dx²−y² − (dxz + dyz)/2 − dz² is +0.07, with z along the axis of Vzz. These counts move charge from anions to cations, so they compare only between sites with like neighbours, and to about 0.03 electron. A positive imbalance makes Vzz more positive, but uneven p orbitals, which aren't counted, often outweigh it.", "The isomer shift is against a source in Pt, from the density at the nucleus by a straight line that is fitted to the measured shifts of 12 sites. It misses those by nearly a fifth of their range, so the shift isn't given as a value."]}, "run_times": {"this_property": ["r²SCAN single point with electric field gradients (12 atoms, 768 k-points): 96 s on 4 vCPUs (Intel Xeon).", "r²SCAN single point with electric field gradients on a coarser k-mesh as a check (12 atoms, 320 k-points): 61 s on 4 vCPUs (Intel Xeon).", "r²SCAN single point (12 atoms, 320 k-points): 13 s on 16 vCPUs (AMD EPYC).", "Together these used 14 vCPU-minutes."]}}